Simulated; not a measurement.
{"formula": "HfZnPN", "space_group": "R-3m", "property": "electric field gradients and quadrupole couplings", "method": {"name": "r²SCAN", "program": "dft", "known_error": "In our tests on 74 crystals, 83 quadrupole couplings of various elements lay typically 10% from the measured ones, and within 25% four times in five, though small ones can be far off."}, "notes": ["The gradients are for atoms at rest. Vzz is the tensor's principal value of largest size. A coupling is the size of eQVzz/h, for the isotope's tabulated quadrupole moment Q (Stone, IAEA, INDC(NDS)-0833, 2021).", "Spin–orbit coupling is left out, which can move the gradients at and beside Hf. In our tests it moved some heavy elements' by next to nothing, and Bi's in Bi₂Se₃ by over half."], "caution": "The crystal's structure or ground state is in some doubt; see the notes after the results.", "values": {"sites": {"Hf": {"Vzz_1e21_V_per_m2": 3.95, "asymmetry": 0.0, "isotope": "177Hf", "quadrupole_coupling_size_MHz": 322, "highest_NQR_line_MHz": 69.0}, "Zn": {"Vzz_1e21_V_per_m2": 4.15, "asymmetry": 0.0, "isotope": "67Zn", "quadrupole_coupling_size_MHz": 12.2, "highest_NQR_line_MHz": 3.67}, "P": {"Vzz_1e21_V_per_m2": 3.03, "asymmetry": 0.0}, "N": {"Vzz_1e21_V_per_m2": -1.31, "asymmetry": 0.0, "Vzz_axis": "along c (towards a neighbouring Hf)", "isotope": "14N", "quadrupole_coupling_size_MHz": 0.646, "highest_NQR_line_MHz": 0.484}}}, "structure": {"cell": {"a": 3.719, "c": 29.768}, "sites": [["Hf", "6c", 0, 0, 0.1245], ["Zn", "6c", 0, 0, 0.3048], ["P", "6c", 0, 0, 0.3911], ["N", "6c", 0, 0, 0.1953]], "relaxed_in": "r²SCAN", "starting_structure": "a calculated one from the Alexandria database"}, "ground_state": {"method": "r²SCAN", "program": "dft", "energy_above_hull_meV_per_atom": 40, "magnetic_order": "none"}, "notes_on_the_results": {"notes": ["By Löwdin's projections, N's p orbital along the axis of Vzz holds 1.43 electrons, and the two across it 1.41 each on average. These counts move charge from anions to cations, so they compare only between sites with like neighbours, and to about 0.03 electron. In our tests an imbalance of under 0.2 electron followed the gradient poorly.", "The remaining notes are on the crystal's structure and ground state.", "In r²SCAN, a gap as narrow as this crystal's is often half the real one, or less."]}, "run_times": {"this_property": ["r²SCAN single point with electric field gradients (8 atoms, 432 k-points): 10 s on 4 vCPUs (AMD EPYC).", "r²SCAN single point (8 atoms, 432 k-points): 11 s on 4 vCPUs (AMD EPYC).", "Together these used 84 vCPU-seconds."]}}